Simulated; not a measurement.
{"formula": "Ba8RhPd3", "space_group": "C222", "property": "relaxed structure and formation energy", "method": {"name": "r²SCAN", "program": "dft", "known_error": "On alloys and other crystals with few anions or none in our tests, it missed measured formation enthalpies by 0.05 eV per atom and volumes by 1.5% on average. Its competing phases and elements may have used any of our builds. Put on one zero, their energies agreed within 0.13 meV per atom in nine of ten, but about one magnetic run in fifty ended in another state."}, "notes": ["A learned potential took the relaxation's first steps, and DFT finished it. No distortion of lower symmetry was looked for, except any that an order of spins or orbitals brings, so the crystal may be unstable against one.", "The hull is built from a list of measured and predicted phases of these elements, in the same method. Most of those were relaxed by a learned potential and then loosely by DFT, which in a few left the potential's cell as it was.", "In our tests the cohesive energies of 22 transition metals missed by 0.4 eV per atom on average, and a compound carries its elements' errors in proportion.", "The states at the Fermi level are averaged over about 0.1 eV.", "A label such as Ba1 counts that element's sites, in the structure's order.", "The formation energy is relative to bcc Ba, fcc Rh and fcc Pd (ferromagnetic in r²SCAN, unlike the real metal; the moments lower that metal by about 10 meV per Pd atom).", "Our list of phases has no other structure of this formula, so none was compared."], "values": {"formation_energy_eV_per_atom": -0.389, "energy_above_hull_meV_per_atom": 10, "cohesive_energy_eV_per_atom": 3.23, "band_gap_eV": 0.0, "states_at_fermi_level_per_eV_per_atom": 0.59, "unenhanced_sommerfeld_coefficient_mJ_per_K2_per_mol_of_atoms": 1.4, "density_g_per_cm3": 4.66, "volume_Å3_per_atom": 45.14, "magnetic_order": "none", "dimensions_of_bonding": 3, "is_polar": false, "nearest_neighbours_Å": {"Ba–Rh": 3.06, "Ba–Pd": 3.16}, "neighbours": {"Ba1": "1 Rh at 3.06 Å and 2 Pd at 3.24 Å", "Ba2": "3 Pd (1 at 3.18 and 2 at 3.19 Å)", "Ba3": "1 Rh at 3.06 Å and 2 Pd at 3.16 and 3.17 Å", "Rh": "6 Ba at 3.06 Å [octahedron]", "Pd1": "6 Ba (4 at 3.17 and 2 at 3.18 Å) [octahedron, angles 84 to 96°]", "Pd2": "6 Ba (2 at 3.16, 2 at 3.19 and 2 at 3.24 Å) [octahedron, angles 83 to 95°]"}, "lowest_mixture_of_other_formulas": [{"formula": "Ba2Pd", "space_group": "R3m", "share_of_atoms": 0.5, "formation_energy_eV_per_atom": -0.452, "structure_is_from": "OQMD"}, {"formula": "Ba3Rh", "space_group": "C2/m", "share_of_atoms": 0.333, "formation_energy_eV_per_atom": -0.224, "structure_is_by_analogy": true}, {"formula": "BaPd", "space_group": "P6_3/mmc", "share_of_atoms": 0.167, "formation_energy_eV_per_atom": -0.589, "structure_is_from": "the Materials Project"}], "energy_above_that_mixture_meV_per_atom": 10}, "structure": {"cell": {"a": 9.065, "b": 13.147, "c": 9.091}, "sites": [["Ba", "4g", 0, 0.2324, 0], ["Ba", "4h", 0, 0.2419, 0.5], ["Ba", "8l", 0.234, 0.01, 0.2418], ["Rh", "2a", 0, 0, 0], ["Pd", "2d", 0, 0, 0.5], ["Pd", "4k", 0.25, 0.25, 0.2528]], "relaxed_in": "r²SCAN", "before_relaxation": {"source": "a calculated one from the Alexandria database", "space_group": "C222", "cell": {"a": 9.094, "b": 13.146, "c": 9.162}, "sites": [["Ba", "4g", 0, 0.235, 0], ["Ba", "4h", 0, 0.2427, 0.5], ["Ba", "8l", 0.2367, 0.0073, 0.2427], ["Rh", "2a", 0, 0, 0], ["Pd", "2d", 0, 0, 0.5], ["Pd", "4k", 0.25, 0.25, 0.2526]]}}, "notes_on_the_results": {"notes": ["The relaxed crystal is itself among the listed phases, one from Alexandria.", "No lower state came from starting with parallel spins."]}, "run_times": {"relaxation_and_ground_state": ["The learned potential PET-MAD, first guess at the structure, which DFT may not use (12 atoms): 9 s on 4 vCPUs (Intel Xeon).", "r²SCAN single point, 4 runs (12 atoms): from 19 s (60 k-points, light settings) to 2.2 min (60 k-points, spin-polarised, light settings) on 4 vCPUs (AMD EPYC), summing to 3.9 min.", "r²SCAN relaxation, 2 runs (12 atoms): 19 s (72 k-points, 5 steps) and 22 s (192 k-points, 2 steps) on 16 vCPUs (AMD EPYC).", "r²SCAN single point with band energies (12 atoms, 90 k-points, bands at 92 k-points): 32 s on 16 vCPUs (AMD EPYC).", "Together these used 36 vCPU-minutes."]}}